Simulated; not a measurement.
{"formula": "Ni15PdAl4", "space_group": "P4/mmm", "property": "relaxed structure and formation energy", "method": {"name": "r²SCAN", "program": "dft", "known_error": "On magnetic metals in our tests, it missed measured formation enthalpies by 0.08 eV per atom and volumes by 2% on average. Its competing phases and elements may have used any of our builds. Put on one zero, their energies agreed within 0.13 meV per atom in nine of ten, but about one magnetic run in fifty ended in another state."}, "notes": ["A learned potential took the relaxation's first steps, and DFT finished it. No distortion of lower symmetry was looked for, except any that an order of spins or orbitals brings, so the crystal may be unstable against one.", "The hull is built from a list of measured and predicted phases of these elements, in the same method. Most of those were relaxed by a learned potential and then loosely by DFT, which in a few left the potential's cell as it was.", "In our tests the cohesive energies of 22 transition metals missed by 0.4 eV per atom on average, and a compound carries its elements' errors in proportion.", "The states at the Fermi level are averaged over about 0.1 eV.", "A label such as Ni1 counts that element's sites, in the structure's order.", "The formation energy is relative to ferromagnetic fcc Ni, fcc Pd (ferromagnetic in r²SCAN, unlike the real metal; the moments lower that metal by about 10 meV per Pd atom) and fcc Al.", "Our list of phases has no other structure of this formula, so none was compared.", "r²SCAN can give a metal moments that are too large, or that the real one lacks, and can choose the wrong order."], "values": {"formation_energy_eV_per_atom": -0.32, "energy_above_hull_meV_per_atom": 39, "cohesive_energy_eV_per_atom": 4.73, "band_gap_eV": 0.0, "states_at_fermi_level_per_eV_per_atom": 0.63, "unenhanced_sommerfeld_coefficient_mJ_per_K2_per_mol_of_atoms": 1.47, "density_g_per_cm3": 8.17, "volume_Å3_per_atom": 11.12, "magnetic_order": "ferromagnetic", "kind_of_order_is_decided_in_this_method": true, "net_moment_μB_per_formula_unit": 6.12, "dimensions_of_bonding": 3, "is_polar": false, "nearest_neighbours_Å": {"Ni–Al": 2.48, "Ni–Ni": 2.49, "Ni–Pd": 2.51}, "neighbours": {"Ni1": "4 Pd at 2.51 Å and 8 Ni at 2.56 Å [cuboctahedron]", "Ni2, Ni3, Ni4 and Ni6": "4 Al at 2.48 to 2.51 Å and 8 Ni at 2.49 to 2.51 Å [cuboctahedron]", "Ni5": "8 Ni (2 at 2.49, 4 at 2.51 and 2 at 2.56 Å), 2 Al at 2.49 Å and 2 Pd at 2.56 Å [cuboctahedron]", "Pd": "12 Ni (4 at 2.51 and 8 at 2.56 Å) [cuboctahedron]", "Al1 and Al2": "12 Ni at 2.48 to 2.51 Å [cuboctahedron]"}, "shortest_distances_of_other_pairs_Å": {"Al–Al": 3.49, "Pd–Pd": 3.55, "Pd–Al": 3.6}, "lowest_mixture_of_other_formulas": [{"formula": "Ni3Al", "space_group": "Pm-3m", "share_of_atoms": 0.7, "formation_energy_eV_per_atom": -0.424, "structure_is_from": "the Materials Project"}, {"formula": "Ni", "share_of_atoms": 0.225}, {"formula": "Pd2Al", "space_group": "Pnma", "share_of_atoms": 0.075, "formation_energy_eV_per_atom": -0.828, "structure_is_from": "the Materials Project"}], "energy_above_that_mixture_meV_per_atom": 39}, "structure": {"cell": {"a": 3.547, "c": 17.68}, "sites": [["Ni", "1a", 0, 0, 0], ["Ni", "2e", 0, 0.5, 0.5], ["Ni", "2g", 0, 0, 0.2028], ["Ni", "2g", 0, 0, 0.4009], ["Ni", "4i", 0, 0.5, 0.1043], ["Ni", "4i", 0, 0.5, 0.3019], ["Pd", "1c", 0.5, 0.5, 0], ["Al", "2h", 0.5, 0.5, 0.2035], ["Al", "2h", 0.5, 0.5, 0.4013]], "relaxed_in": "r²SCAN", "before_relaxation": {"source": "a calculated one from the Alexandria database", "space_group": "P4/mmm", "cell": {"a": 3.582, "c": 17.891}, "sites": [["Ni", "1a", 0, 0, 0], ["Ni", "2e", 0, 0.5, 0.5], ["Ni", "2g", 0, 0, 0.2024], ["Ni", "2g", 0, 0, 0.4004], ["Ni", "4i", 0, 0.5, 0.1044], ["Ni", "4i", 0, 0.5, 0.3017], ["Pd", "1c", 0.5, 0.5, 0], ["Al", "2h", 0.5, 0.5, 0.2038], ["Al", "2h", 0.5, 0.5, 0.4014]]}}, "notes_on_the_results": {"notes": ["The relaxed crystal is itself among the listed phases, one from Alexandria."]}, "run_times": {"relaxation_and_ground_state": ["The learned potential PET-OMat, first guess at the structure, which DFT may not use (20 atoms): 9 s on 4 vCPUs (AMD EPYC).", "r²SCAN single point, 15 runs: from 14 s (20 atoms, 50 k-points, spin-polarised) to 8.2 min (40 atoms, 128 k-points, spin-polarised, light settings) on 4 vCPUs, summing to 47 min.", "r²SCAN single point, 3 runs (spin-polarised): from 66 s to 80 s (both of those: 40 atoms, 128 k-points, light settings) on 16 vCPUs, summing to 3.6 min.", "r²SCAN single point, 10 runs (spin-polarised): from 4 s (20 atoms, 1,014 k-points) to 7 s (40 atoms, 128 k-points, light settings) on one H100 GPU, summing to 54 s.", "r²SCAN relaxation, 2 runs (20 atoms, spin-polarised): 51 s (256 k-points, 5 steps) and 94 s (1,014 k-points, 4 steps) on 16 vCPUs.", "r²SCAN relaxation (20 atoms, 1,014 k-points, spin-polarised, 4 steps): 6 s on one H100 GPU.", "r²SCAN single point, 9 runs (20 atoms, 256 k-points, spin-polarised, light settings): 25 s to 2.9 min each on 16 vCPUs, summing to 14 min.", "r²SCAN single point, 11 runs (20 atoms, 256 k-points, spin-polarised, light settings): 82 s to 7.5 min each on 4 vCPUs, summing to 31 min.", "r²SCAN single point, 3 runs (20 atoms, 256 k-points, spin-polarised, light settings): 12 s to 1.8 min each on one H100 GPU, summing to 3.2 min.", "r²SCAN single point (40 atoms, 128 k-points, spin-polarised, light settings): 29 min on 32 vCPUs (AMD EPYC).", "r²SCAN single point, with its SCF unconverged, 2 runs (20 atoms, 256 k-points, spin-polarised, light settings): 4.2 to 4.9 min each on 4 vCPUs.", "r²SCAN single point with band energies (20 atoms, 1,014 k-points, bands at 130 k-points, spin-polarised): 2.2 min on 4 vCPUs (AMD EPYC 9R45).", "Together these used 27 vCPU-hours and 4.2 min of an H100."]}}